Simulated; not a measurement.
{"step": "Mo(PhEt)2* → Mo(PhEt)* + PhEt*", "covered_by": "H*, 13 in the cell, or 7.8 a nm²", "abbreviations": {"PhEt": "ethylbenzene, C8H10"}, "face": "Mo(321)", "about": "Part of a network of reactions for the thermal atomic layer deposition of Mo on itself. The slab was cut from the crystal at rev-vdW-DF2's lattice (a = 3.149 Å), and is 8.2 Å thick, with its lowest 45% of atoms held. It has narrow (110) terraces, between close-packed steps. In rev-vdW-DF2's tests of this slab with Cl, CO and an adatom, a finer k-mesh than the energies' moved an energy of adsorption by up to 0.02 eV (0.9%), a wider cell (where the site was the same) by 0.010 eV (0.5%), and more held layers by 0.007 eV (0.4%), where the percentages are of those energies' mean size.", "method": "Plane-wave PAW DFT in our DFT code. rev-vdW-DF2 made the structures and vibrations, from starts that learned potentials proposed, and r²SCAN+rVV10, optB88-vdW and RPBE are single points on those structures. optB88-vdW is close kin to rev-vdW-DF2, so their agreement shows little. RPBE has no dispersion, so it binds large fragments too weakly, to the slab and to each other. A star marks what is adsorbed. Energies are electronic, with no zero-point energy unless they say so. PET-MAD ran with D3 dispersion. The slab is Mo99, with its lowest 45 atoms held, in a cell of 1.67 nm² by 27.5 Å, with a dipole correction. Its k-mesh is 2×2 shifted for structures and 2×2 shifted for energies, which are extrapolated from a Gaussian smearing of 0.2 eV. Each energy had a search for lower electronic states. rev-vdW-DF2's also tested for a magnet, and the other methods have spin only where it found one. In a bond or a structure the slab's atoms are marked (s) and the layer's (l), and z is from the slab's highest atom under the layer alone. Atoms count as bonded within 1.22 times the sum of their covalent radii plus 0.1 Å, and hollows of different stacking aren't told apart. Wavenumbers are with the slab held still, so by the reduced mass the stretch of a bond to one of its atoms is too low, by up to about half where that atom is much the lighter. The layer is held still too, so the stretch of a heavy atom's bond to one of its light atoms can be several times too low. The layer's copies are spectators, and whatever the equation names is added to them. Every structure has that same count, which stay whole on the slab but are arranged anew, and its energy is taken against the layer alone, as its own search arranged it, which needn't be the lowest way. What is added can squeeze the spectators into the rest of a small cell, which can cost more than on a wide face at this coverage. Only a metal atom that is added, bare or in a complex, may bond to spectators, and not if one of its ligands is their like. Any other bond to one counts as another species, and so as another step. Whether such a layer would form, or last at a process's temperature, isn't tested here. Each reactant and product is at its lowest found, in a cell of its own with the whole layer. But Mo(PhEt)2* was sought by landing the free molecule, so a lower form may lie behind a barrier. A path may pass through such a form, and the values still count from the given one.", "the_layer_alone_in_rev-vdW-DF2": {"copies_by_their_bonds": {"H to 2 Mo": 9, "H to 3 Mo": 4}}, "search": "The learned potential PET-MAD began 32 scans, tried tops in 160 further arrangements of the spectators, and refined the lowest. DFT tried 3 of its lowest paths, and a lower one may exist. Moves between sites, of the spectators too, are taken to be faster than the step.", "known_errors": ["Against 15 barriers of small molecules on Ru, Rh, Ir and NiAl, derived from measurements (three are those of functionals that match molecular beams, one of them RPBE), the mean absolute error was 0.41 eV (46% of the mean size) in rev-vdW-DF2, 0.50 (55%) in r²SCAN+rVV10, 0.35 (39%) in optB88-vdW and 0.16 (18%) in RPBE. On average rev-vdW-DF2 put the 7 from the gas 0.56 eV (77%) too low, the 5 splittings on the surface 0.29 eV (31%) too low and the 3 recombinations 0.28 eV (22%) too high. In rev-vdW-DF2, 29 differences between them of over 0.2 eV (0.87 on average) were 58% off, and 86% had the right sign. So rev-vdW-DF2 missed our pass mark (0.2 eV and 25%, with differences under 50% off and 85% right in sign). RPBE met it. Trends between faces are barely tested. No measured case had a halogen, a precursor or a large ligand, or was on Mo or a silicide.", "In all 26 whole reactions that were checked against tabulated enthalpies (of metal halides, carbonyls and RuO₄), all four methods put the way from the gaseous precursor to the film too far uphill, by a mean 1.6 to 1.9 eV a molecule (47% to 57% of the mean size). Their spread doesn't show this error, and how it's shared among the steps is unknown.", "That check is of clean faces. Among spectators only two values were checked, water's binding among O on Ru and CO's barrier to burning among O on Rh (with 0.44 of a layer, against the measured 0.5), and the mean absolute error was 0.18 eV (20% of the mean size) in rev-vdW-DF2, 0.33 (37%) in r²SCAN+rVV10, 0.18 (21%) in optB88-vdW and 0.27 (30%) in RPBE. These are too few for a pass.", "A lower arrangement may exist. A fragment that is no step's reactant has seldom had such a start.", "Of 161 random states and tops on covered faces, a search twice as long from another seed found one lower by over 0.1 eV for 29 (18%), by 1.12 eV at most, and only a higher one for 25. It found one for 1 of the 2 that had none.", "In 14 random cases with no spin in the narrower cells, VASP's r²SCAN+rVV10 gave the saddles' heights over their two ends within 0.008 eV of this program's on average (1.0% of their mean size), and 0.04 eV at worst."], "outcome": "The top is a saddle that was converged on DFT's forces, with a negative curvature along its mode. DFT relaxations from its two sides gave the structures before and after it. Those could stop at 0.05 eV/Å, so either may be a shelf and no true minimum. It's the highest point of a path of several stages, not all of which DFT followed.", "top_above_the_reactants_eV": {"covered": {"rev-vdW-DF2": 0.46, "r²SCAN+rVV10": 0.52, "optB88-vdW": 0.38, "RPBE": 0.41, "range": "0.14 eV, 32% of their mean size (0.14 eV without RPBE)"}, "clean": {"rev-vdW-DF2": 0.33, "r²SCAN+rVV10": 0.38, "optB88-vdW": 0.26, "RPBE": 0.27}}, "top_above_the_free_molecule_eV": {"covered": {"rev-vdW-DF2": -4.53, "r²SCAN+rVV10": -4.98, "optB88-vdW": -4.26, "RPBE": -1.29, "range": "3.69 eV, 98% of their mean size (0.72 eV without RPBE)", "signs": "agree"}, "clean": {"rev-vdW-DF2": -5.42, "r²SCAN+rVV10": -6.0, "optB88-vdW": -5.27, "RPBE": -2.62}}, "rise_of_the_top_from_the_clean_face_eV": {"rev-vdW-DF2": 0.89, "r²SCAN+rVV10": 1.03, "optB88-vdW": 1.01, "RPBE": 1.33, "range": "0.44 eV, 41% of their mean size (0.14 eV without RPBE)", "signs": "agree"}, "rates": {"about": "By transition-state theory, at kT/h over the highest in free energy of the top and the two sides, with no tunnelling, diffusion or count of equivalent paths. Where two fragments meet, a constant is per site, and is to be multiplied by both coverages. The adsorbate's atoms vibrate harmonically on a rigid slab, with imaginary modes and those under 50 cm⁻¹ raised to that, which understates the entropy of what is loosely bound. They leave out the layer's own vibrations and the entropy of its arrangements. The products apart have no energy here, so no rise to them is counted.", "°C": [200, 300, 400], "forward": {"rev-vdW-DF2_zero_point_change_to_the_top_eV": -0.01, "rev-vdW-DF2_prefactor_over_the_top_at_300_°C_per_s": "1.6e+13", "log10_rate_constant_per_s": {"rev-vdW-DF2": [8.3, 9.2, 9.9], "r²SCAN+rVV10": [7.7, 8.7, 9.4], "optB88-vdW": [9.2, 9.9, 10.4], "RPBE": [8.9, 9.7, 10.2], "range": [1.5, 1.2, 1.0], "range_without_RPBE": [1.5, 1.2, 1.0]}}, "from_the_gas": {"about": "Of an ideal gas that is trapped at every collision, and then either leaves or takes this step, on 15 sites a nm². It assumes a free way to where the path begins, which may be a ready hole in the layer, so the real chance may be orders of magnitude lower.", "collisions_per_site_and_s_at_10_Pa": [4600.0, 4200.0, 3900.0], "log10_chance_per_collision_if_the_way_in_is_free": {"rev-vdW-DF2": [0.0, 0.0, 0.0], "r²SCAN+rVV10": [0.0, 0.0, 0.0], "optB88-vdW": [0.0, 0.0, 0.0], "RPBE": [0.0, 0.0, 0.0], "range": [0.0, 0.0, 0.0], "range_without_RPBE": [0.0, 0.0, 0.0]}}}, "in_rev-vdW-DF2": {"apart": {"Mo(PhEt)2*": "Mo to 6 Mo; C to 1 Mo (×3); C to 2 Mo (×5)"}, "along_the_path": {"before": {"eV_against_the_top_on_the_structures_mesh": -0.31, "parting_Mo1–C16_Å": 2.59, "bonded": "Mo to 6 Mo; C to 1 Mo (×4); C to 2 Mo (×5)"}, "top": {"eV_against_the_top_on_the_structures_mesh": 0.0, "parting_Mo1–C16_Å": 3.18, "bonded": "Mo to 6 Mo; C to 1 Mo (×5); C to 2 Mo (×4)"}, "after": {"eV_against_the_top_on_the_structures_mesh": -0.03, "parting_Mo1–C16_Å": 3.46, "bonded": "Mo to 6 Mo; C to 1 Mo (×4); C to 2 Mo (×5)"}}, "at_the_top": {"bonds_to_the_slab_Å": {"Mo1–Mo(s)": [2.48, 2.57, 2.71, 3.0, 3.05, 3.06], "C9–Mo(s)": [2.19], "C10–Mo(s)": [2.45, 2.56], "C12–Mo(s)": [2.53, 2.56], "C14–Mo(s)": [2.33], "C16–Mo(s)": [2.41], "C18–Mo(s)": [2.5, 2.61], "C30–Mo(s)": [2.29, 2.46], "C32–Mo(s)": [2.23], "C34–Mo(s)": [2.64]}, "own_bonds_Å": {"C2–C6": 1.54, "C6–C9": 1.51, "C9–C10": 1.45, "C10–C12": 1.45, "C12–C14": 1.44, "C14–C16": 1.44, "C9–C18": 1.45, "C16–C18": 1.44, "C20–C24": 1.54, "Mo1–C27": 2.33, "C24–C27": 1.51, "Mo1–C28": 2.68, "C27–C28": 1.41, "C28–C30": 1.47, "C30–C32": 1.46, "C32–C34": 1.43, "Mo1–C36": 2.27, "C27–C36": 1.44, "C34–C36": 1.44}, "bader_charge_e": -1.21, "bader_charges_e": {"Mo1": 0.31, "C2": 0.03, "C6": 0.07, "C9": -0.17, "C10": -0.2, "C12": -0.18, "C14": -0.16, "C16": -0.17, "C18": -0.2, "C20": 0.03, "C24": 0.06, "C27": -0.12, "C28": -0.1, "C30": -0.29, "C32": -0.17, "C34": -0.14, "C36": -0.19}, "work_function_eV": {"the_layer_alone": 5.14, "with_it": 3.84}, "wavenumbers_cm-1": "59i 43 56 62 66 72 101 106 113 119 135 149 162 176 197 209 213 219 237 257 272 327 340 342 375 378 429 468 470 492 533 552 561 624 644 683 690 701 723 728 745 763 771 796 797 818 835 837 862 900 916 934 937 939 948 969 979 1021 1032 1039 1046 1061 1085 1105 1116 1145 1159 1216 1228 1261 1269 1281 1294 1295 1318 1333 1353 1354 1356 1365 1368 1383 1405 1406 1420 1424 1442 1443 1448 1450 1458 2827 2889 2925 2927 2941 2941 2947 2963 3005 3012 3013 3015 3021 3030 3033 3049 3070 3079 3079 3098", "to_the_nearest_spectators_Å": ["H31–H(l) 2.23", "C10–H(l) 2.58", "C14–H(l) 2.60"], "structure_Å": "Mo1 0.00 0.00 0.71; C2 -4.19 2.90 4.52; H3 -3.25 2.35 4.67; H4 -5.02 2.26 4.85; H5 -4.17 3.79 5.17; C6 -4.36 3.31 3.05; H7 -5.28 3.89 2.92; H8 -3.52 3.97 2.75; C9 -4.38 2.10 2.13; C10 -5.59 1.31 2.00; H11 -6.47 1.70 2.53; C12 -5.55 -0.11 1.72; H13 -6.37 -0.74 2.06; C14 -4.29 -0.75 1.48; H15 -4.19 -1.82 1.68; C16 -3.09 0.05 1.47; H17 -2.16 -0.51 1.67; C18 -3.14 1.46 1.75; H19 -2.22 1.96 2.07; C20 0.94 2.03 4.81; H21 0.64 1.19 5.46; H22 0.55 2.96 5.25; H23 2.04 2.08 4.82; C24 0.42 1.84 3.38; H25 0.72 2.69 2.75; H26 -0.69 1.84 3.40; C27 0.92 0.56 2.77; C28 2.19 0.51 2.17; H29 2.71 1.46 1.99; C30 2.94 -0.73 1.96; H31 4.03 -0.71 2.21; C32 2.24 -1.98 2.23; H33 2.78 -2.91 2.38; C34 0.83 -1.90 2.47; H35 0.29 -2.84 2.62; C36 0.19 -0.68 2.87; H37 -0.75 -0.73 3.44; Mo(s) -0.62 -0.80 -1.65; Mo(s) 1.82 0.63 -1.60; Mo(s) -2.55 0.88 -0.72; Mo(s) -0.22 2.24 -0.80; Mo(s) 1.88 -1.49 0.08; Mo(s) -0.58 -2.91 -0.04; Mo(s) -4.57 2.51 -0.01; Mo(s) -6.96 1.08 -0.02; Mo(s) -4.94 -0.50 -0.74; Mo(s) 4.34 -0.27 -0.01; H(l) 5.30 0.84 1.22; H(l) -6.55 2.93 0.24; H(l) -5.65 -2.26 -0.15"}}, "doubts": ["The barrier to getting through the layer from the gas has no estimate here, and may be what limits this step.", "Some of these results are doubtful; see the notes after them."], "notes_on_the_results": {"doubts": ["Mo(PhEt)2* has a ring that lies on the surface, and holds its Mo by only one carbon, so it's well on the way to splitting.", "Mo(PhEt)2* on the clean face has a ring that lies on the slab, and holds its Mo by only one carbon, so it's well on the way to splitting."]}, "run_times": ["a search for a fragment's layers with the learned potential PET-MAD (139 atoms): 1,909 s on 16 vCPUs (AMD EPYC).", "anneals by molecular dynamics, and relaxations with a learned potential, and not DFT (112 atoms): 108 s on one shared H100.", "relaxations with a learned potential, and not DFT (112 atoms): 1 s on one shared H100.", "rev-vdW-DF2 relaxation of a slab in our DFT code, 4 runs (112 atoms): 96 to 201 s each on 16 vCPUs (Intel Xeon).", "rev-vdW-DF2 single point on a slab in our DFT code, with a search for lower electronic states, 4 runs (112 to 149 atoms): 76 to 1,223 s each on 16 vCPUs (AMD EPYC, Intel Xeon).", "a search for a fragment's poses with the learned potential PET-MAD (136 atoms): 2,212 s on 16 vCPUs (Intel Xeon).", "a search for a step's saddles with the learned potential PET-MAD, 2 runs (136 to 149 atoms): 2,156 to 5,926 s each on 16 vCPUs (AMD EPYC).", "a search for a fragment's poses among spectators with the learned potential PET-MAD (149 atoms): 2,488 s on 16 vCPUs (Intel Xeon).", "rev-vdW-DF2 search for a saddle and its ends in our DFT code, with the learned potential PET-MAD choosing the steps (149 atoms): 7,475 s on 16 vCPUs (Intel Xeon).", "r²SCAN+rVV10 single point on a slab in our DFT code, with a search for lower electronic states, 2 runs (112 to 149 atoms): 360 to 555 s each on 16 vCPUs (AMD EPYC, Intel Xeon).", "optB88-vdW single point on a slab in our DFT code, with a search for lower electronic states, 2 runs (112 to 149 atoms): 72 to 76 s each on 16 vCPUs (AMD EPYC).", "RPBE single point on a slab in our DFT code, with a search for lower electronic states, 2 runs (112 to 149 atoms): 54 to 228 s each on 16 vCPUs (AMD EPYC, Intel Xeon).", "rev-vdW-DF2 force constants of an adsorbate by finite differences in our DFT code, 7 runs (149 atoms): 1,214 to 3,653 s each on 16 vCPUs (AMD EPYC, Intel Xeon)."]}